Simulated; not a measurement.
{"material": "amorphous Ga₀.₉Ta₀.₁O₁.₆ on 4H-SiC", "family": "amorphous insulators on GaN and silicon carbide", "design": {"channel": "4H-SiC", "host": "Ga", "guest": "Ta", "share": 0.1, "nitrogen": 0}, "what": "one cell of amorphous Ga₀.₉Ta₀.₁O₁.₆", "formula": "Ga41Ta5O74", "method": "Quenched from the melt with the learned potential PET-MAD, which also gave the vibrations, and relaxed with its cell in r²SCAN (our DFT code). The gap with vibrations is from one snapshot, so its difference from the gap at rest is noisy. A gap is at Γ. It passes over one filled level for every 20 anions, and up to as many empty ones that are spread over fewer than ten atoms. The optical permittivity is from r²SCAN in VASP.", "check_against_measurements": {"summary": "Barriers for holes were compared with 18 photoemission values from three groups, mostly of simple oxides on GaN. A change of insulator within one group's values was 0.63 eV off, against 1.03 eV for predicting no change, but among the metal oxides alone it was hardly better than predicting no change. Barriers for electrons failed the same check (1.6 eV off, no better than no change), and oxynitrides, the interface's own dipole and the other properties are unchecked.", "properties": {"barrier for holes": {"bar": "missed, with an error in a change of 0.63 eV, where 0.5 was allowed and predicting no change gives 1.03", "least_change_taken_as_resolved": "0.65 eV"}}, "failed": {"barrier for electrons": "an error in a change of 1.63 eV, against a bar of 0.50 and 1.60 for predicting no change"}}, "known_limit": "Against 12 measured cases on GaN and SiC, ten of this method's conduction edges were within about 0.8 eV, as often high as low. MgO's was about 3 eV too low, and that of an oxide of Al and Ti 1.5 eV too high. So a change in the barrier for electrons between insulators was no better than predicting none.", "caveats": ["By our own rule, a cell is partly crystallised if its cations' strongest Bragg peak is over half a perfect crystal's. Glassy ones have 0.15 to 0.4 of it, and some lie between.", "The hybrid's gaps of these glasses can miss those of real films by about 2 eV either way. Silica's is 9.9 eV against a measured 8.9 (Afanas'ev and Stesmans, 2000), and MgO's barriers on GaN are 2.3 eV for holes and 0.1 for electrons, against a measured 1.2 and 2.8 (Supardan and colleagues, 2019)."], "quench_ps": 15.0, "partly_crystallised": false, "density_g_cm3": 5.367, "optical_permittivity_zz": 3.472, "gap_ev": {"r2scan": 2.936, "hse06": 4.06, "dielectric_dependent_pbe0": 5.177, "dielectric_dependent_pbe0_with_vibrations": 4.972}, "cations": {"Ga": {"anions_around": 4.463, "median_bond_angstrom": 1.879}, "Ta": {"anions_around": 5.6, "median_bond_angstrom": 1.978}}, "largest_force_left_ev_angstrom": 0.043, "structure_from_learned_potential": {"lattice_angstrom": [[11.531, 0.0, 0.0], [0.0, 11.531, 0.0], [0.0, 0.0, 11.531]], "sites_fractional": [["O", 0.6473, 0.2222, 0.25], ["O", 0.6476, 0.5473, 0.5396], ["O", 0.8687, 0.3025, 0.1818], ["O", 0.831, 0.1609, 0.4023], ["Ga", 0.2202, 0.1879, 0.5464], ["O", 0.232, 0.1231, 0.9159], ["Ga", 0.8078, 0.372, 0.705], ["O", 0.4077, 0.6664, 0.1497], ["Ga", 0.7985, 0.1706, 0.2436], ["O", 0.5169, 0.6464, 0.3767], ["O", 0.6509, 0.3905, 0.7258], ["O", 0.8265, 0.0484, 0.1455], ["Ga", 0.712, 0.6024, 0.0899], ["O", 0.8535, 0.032, 0.7857], ["Ga", 0.898, 0.7983, 0.4698], ["O", 0.6309, 0.2892, 0.5027], ["Ga", 0.2781, 0.572, 0.164], ["Ga", 0.1496, 0.1485, 0.2687], ["Ga", 0.537, 0.2614, 0.644], ["Ga", 0.8321, 0.5968, 0.8159], ["Ta", 0.8187, 0.0547, 0.9413], ["O", 0.9047, 0.4121, 0.4298], ["Ga", 0.1815, 0.6342, 0.5426], ["Ga", 0.7182, 0.1538, 0.5256], ["O", 0.4344, 0.2375, 0.0354], ["Ga", 0.6765, 0.7855, 0.6542], ["Ga", 0.1005, 0.4315, 0.3456], ["O", 0.6419, 0.1276, 0.6654], ["Ga", 0.543, 0.271, 0.1351], ["O", 0.8846, 0.209, 0.9638], ["O", 0.6874, 0.6766, 0.2276], ["Ga", 0.3656, 0.905, 0.9313], ["O", 0.8305, 0.4968, 0.1051], ["O", 0.2033, 0.8785, 0.9531], ["O", 0.4646, 0.6711, 0.6357], ["O", 0.6631, 0.0824, 0.9178], ["Ga", 0.9443, 0.2606, 0.4717], ["Ga", 0.2047, 0.7179, 0.9719], ["O", 0.6096, 0.0429, 0.4442], ["O", 0.0019, 0.5272, 0.2513], ["O", 0.1687, 0.0789, 0.1215], ["O", 0.5827, 0.519, 0.0444], ["Ga", 0.9154, 0.931, 0.6848], ["Ga", 0.4452, 0.7392, 0.4899], ["O", 0.9394, 0.7934, 0.1388], ["O", 0.0343, 0.6868, 0.5942], ["O", 0.2671, 0.2439, 0.2096], ["O", 0.3617, 0.7404, 0.9077], ["O", 0.834, 0.4345, 0.8705], ["O", 0.1555, 0.6694, 0.1184], ["O", 0.4818, 0.3654, 0.2698], ["Ga", 0.3184, 0.1449, 0.7797], ["Ta", 0.4599, 0.6026, 0.9833], ["O", 0.6679, 0.3091, 0.0329], ["O", 0.4408, 0.0829, 0.2802], ["O", 0.0455, 0.7697, 0.3517], ["O", 0.6263, 0.876, 0.7754], ["O", 0.2445, 0.477, 0.2815], ["O", 0.8478, 0.253, 0.6108], ["Ta", 0.4254, 0.0558, 0.4382], ["Ga", 0.4093, 0.9432, 0.2066], ["Ga", 0.3097, 0.1515, 0.068], ["Ta", 0.5692, 0.5304, 0.6747], ["O", 0.1703, 0.6405, 0.84], ["Ga", 0.939, 0.5486, 0.5272], ["O", 0.0579, 0.1613, 0.5354], ["Ga", 0.6555, 0.9039, 0.3823], ["O", 0.8433, 0.6488, 0.4372], ["O", 0.4303, 0.1795, 0.5384], ["O", 0.1515, 0.9121, 0.4944], ["O", 0.5552, 0.7467, 0.0117], ["O", 0.4097, 0.8997, 0.484], ["O", 0.9761, 0.9622, 0.9737], ["O", 0.6833, 0.6447, 0.7521], ["O", 0.4678, 0.2018, 0.7787], ["O", 0.4171, 0.9884, 0.8104], ["Ga", 0.5313, 0.7153, 0.2323], ["Ga", 0.6148, 0.3424, 0.3582], ["Ga", 0.8608, 0.4432, 0.2686], ["Ga", 0.203, 0.8242, 0.3721], ["O", 0.5464, 0.8714, 0.2619], ["O", 0.2599, 0.5446, 0.6501], ["O", 0.2675, 0.3364, 0.4635], ["Ga", 0.026, 0.6823, 0.2193], ["Ga", 0.6618, 0.7972, 0.9098], ["O", 0.459, 0.5593, 0.8212], ["Ga", 0.3019, 0.3995, 0.6114], ["O", 0.92, 0.9547, 0.5256], ["Ga", 0.075, 0.7307, 0.746], ["O", 0.7727, 0.6745, 0.9592], ["O", 0.4595, 0.4104, 0.6232], ["O", 0.7071, 0.4663, 0.3166], ["Ga", 0.5632, 0.0604, 0.7931], ["Ga", 0.0437, 0.0231, 0.4565], ["O", 0.2794, 0.8681, 0.247], ["Ga", 0.9084, 0.9345, 0.2258], ["O", 0.0259, 0.0273, 0.2987], ["O", 0.3992, 0.9933, 0.0588], ["Ta", 0.8157, 0.3493, 0.0175], ["O", 0.2837, 0.7007, 0.4402], ["O", 0.8341, 0.7985, 0.6371], ["O", 0.2567, 0.0607, 0.6539], ["O", 0.061, 0.2756, 0.3346], ["Ga", 0.3311, 0.6545, 0.7519], ["O", 0.6286, 0.7937, 0.5009], ["O", 0.319, 0.5243, 0.0173], ["O", 0.2439, 0.2732, 0.6858], ["Ga", 0.683, 0.6115, 0.3943], ["O", 0.8811, 0.5131, 0.674], ["Ga", 0.3321, 0.341, 0.3144], ["Ga", 0.9074, 0.8039, 0.9794], ["O", 0.0938, 0.5117, 0.4821], ["O", 0.9468, 0.7142, 0.8482], ["O", 0.8102, 0.8764, 0.3432], ["Ga", 0.2033, 0.9167, 0.6451], ["O", 0.0642, 0.8949, 0.7326], ["O", 0.7727, 0.8911, 0.978], ["O", 0.2514, 0.1013, 0.4075], ["O", 0.2444, 0.768, 0.6719], ["Ga", 0.1249, 0.0151, 0.9825]]}, "structure_after_r2scan": {"lattice_angstrom": [[11.579, -0.123, 0.09], [-0.123, 11.702, -0.152], [0.09, -0.152, 11.301]], "sites_fractional": [["O", 0.6487, 0.2218, 0.2492], ["O", 0.6391, 0.548, 0.5281], ["O", 0.869, 0.303, 0.1787], ["O", 0.8295, 0.1589, 0.4018], ["Ga", 0.2161, 0.1908, 0.5477], ["O", 0.2313, 0.1247, 0.918], ["Ga", 0.8022, 0.3755, 0.7025], ["O", 0.4032, 0.6642, 0.1529], ["Ga", 0.7988, 0.1726, 0.2424], ["O", 0.5187, 0.6566, 0.3666], ["O", 0.6456, 0.3964, 0.7218], ["O", 0.8289, 0.0482, 0.1459], ["Ga", 0.7137, 0.592, 0.0864], ["O", 0.8494, 0.0219, 0.786], ["Ga", 0.8943, 0.7974, 0.4629], ["O", 0.6327, 0.2905, 0.5032], ["Ga", 0.275, 0.5696, 0.1656], ["Ga", 0.1506, 0.1451, 0.2709], ["Ga", 0.5361, 0.2705, 0.6471], ["Ga", 0.8331, 0.5973, 0.8124], ["Ta", 0.8167, 0.0495, 0.9447], ["O", 0.9023, 0.4089, 0.4264], ["Ga", 0.1814, 0.628, 0.537], ["Ga", 0.7157, 0.1579, 0.5291], ["O", 0.4408, 0.226, 0.0333], ["Ga", 0.6766, 0.782, 0.6584], ["Ga", 0.0955, 0.4276, 0.3381], ["O", 0.6392, 0.141, 0.6749], ["Ga", 0.5462, 0.2677, 0.1343], ["O", 0.8825, 0.2037, 0.9603], ["O", 0.6926, 0.675, 0.2233], ["Ga", 0.3707, 0.9074, 0.9241], ["O", 0.8326, 0.4935, 0.101], ["O", 0.207, 0.8819, 0.9464], ["O", 0.4641, 0.672, 0.6317], ["O", 0.6619, 0.0804, 0.9269], ["Ga", 0.9435, 0.2594, 0.4697], ["Ga", 0.2091, 0.7278, 0.978], ["O", 0.6076, 0.0446, 0.4505], ["O", 0.002, 0.5268, 0.2478], ["O", 0.1736, 0.069, 0.1249], ["O", 0.5805, 0.5163, 0.0379], ["Ga", 0.9183, 0.9218, 0.6863], ["Ga", 0.4468, 0.7433, 0.4864], ["O", 0.9442, 0.7938, 0.1387], ["O", 0.04, 0.6819, 0.5969], ["O", 0.2678, 0.2413, 0.2086], ["O", 0.3677, 0.7434, 0.9159], ["O", 0.8332, 0.4331, 0.8667], ["O", 0.1578, 0.6683, 0.1207], ["O", 0.4829, 0.3614, 0.2709], ["Ga", 0.3135, 0.1556, 0.7799], ["Ta", 0.4573, 0.5993, 0.9863], ["O", 0.6695, 0.3095, 0.029], ["O", 0.4423, 0.0819, 0.2838], ["O", 0.0442, 0.7675, 0.3546], ["O", 0.6208, 0.8579, 0.7876], ["O", 0.2424, 0.4709, 0.2798], ["O", 0.8459, 0.2549, 0.6109], ["Ta", 0.4236, 0.0564, 0.4436], ["Ga", 0.4126, 0.942, 0.2072], ["Ga", 0.3132, 0.1453, 0.0707], ["Ta", 0.5661, 0.5347, 0.6702], ["O", 0.1741, 0.6459, 0.8447], ["Ga", 0.938, 0.5507, 0.5225], ["O", 0.055, 0.1628, 0.5362], ["Ga", 0.6541, 0.9069, 0.3865], ["O", 0.8429, 0.6465, 0.4316], ["O", 0.4312, 0.1831, 0.5419], ["O", 0.1529, 0.9133, 0.4961], ["O", 0.5588, 0.7406, 0.0318], ["O", 0.4084, 0.9008, 0.4852], ["O", 0.9767, 0.9617, 0.974], ["O", 0.685, 0.6369, 0.7471], ["O", 0.4615, 0.2165, 0.7863], ["O", 0.4212, 0.9968, 0.8066], ["Ga", 0.5388, 0.7227, 0.2168], ["Ga", 0.6156, 0.3439, 0.3589], ["Ga", 0.8597, 0.4437, 0.2664], ["Ga", 0.2031, 0.8225, 0.3722], ["O", 0.5508, 0.8757, 0.2596], ["O", 0.2592, 0.5476, 0.648], ["O", 0.2664, 0.3348, 0.466], ["Ga", 0.0238, 0.6813, 0.2181], ["Ga", 0.662, 0.7913, 0.9218], ["O", 0.4538, 0.5646, 0.818], ["Ga", 0.2994, 0.4022, 0.6151], ["O", 0.9219, 0.9503, 0.5263], ["Ga", 0.0822, 0.733, 0.7482], ["O", 0.7721, 0.6713, 0.9579], ["O", 0.4561, 0.4116, 0.6222], ["O", 0.7054, 0.4661, 0.3098], ["Ga", 0.5561, 0.0861, 0.8069], ["Ga", 0.0463, 0.0212, 0.4605], ["O", 0.2802, 0.8686, 0.2453], ["Ga", 0.908, 0.936, 0.2253], ["O", 0.026, 0.0248, 0.3002], ["O", 0.4025, 0.9914, 0.058], ["Ta", 0.8184, 0.3454, 0.0119], ["O", 0.2825, 0.7016, 0.4372], ["O", 0.8344, 0.7922, 0.6352], ["O", 0.2562, 0.0652, 0.6533], ["O", 0.0599, 0.2723, 0.3324], ["Ga", 0.3318, 0.6594, 0.751], ["O", 0.6276, 0.7995, 0.505], ["O", 0.3222, 0.5133, 0.0193], ["O", 0.2404, 0.2776, 0.6909], ["Ga", 0.6798, 0.6131, 0.3843], ["O", 0.8772, 0.5145, 0.6692], ["Ga", 0.3315, 0.3414, 0.3144], ["Ga", 0.9089, 0.8049, 0.979], ["O", 0.0911, 0.5073, 0.4788], ["O", 0.9492, 0.7142, 0.8471], ["O", 0.8072, 0.8763, 0.3415], ["Ga", 0.2071, 0.9192, 0.6478], ["O", 0.0661, 0.8947, 0.7352], ["O", 0.7737, 0.8879, 0.9852], ["O", 0.2498, 0.1018, 0.408], ["O", 0.2496, 0.7756, 0.6788], ["Ga", 0.1258, 0.0133, 0.9807]]}, "run_times": ["r²SCAN and HSE06 on the channel's crystal in our DFT code (8 atoms): 8 s on 16 vCPUs (Intel Xeon).", "melt, quench and vibrations of the glass with PET-MAD, 6 runs (120 atoms): 2,611 to 5,065 s each on 4 vCPUs (AMD EPYC).", "r²SCAN relaxation of the glass in our DFT code, 6 runs (120 atoms): 136 to 478 s each on 16 vCPUs (AMD EPYC, Intel Xeon).", "levels of the glass in our DFT code, once with HSE06 and twice with dielectric-dependent PBE0, 6 runs (120 atoms): 366 to 683 s each on 16 vCPUs (AMD EPYC).", "melt and quench of the insulator on the channel with PET-MAD, 10 runs (289 atoms): 728 to 1,948 s each on 16 vCPUs (AMD EPYC, Intel Xeon).", "r²SCAN relaxation of the stack in our DFT code, 10 runs (385 atoms): 192 to 525 s each on 16 vCPUs (AMD EPYC, Intel Xeon)."]}